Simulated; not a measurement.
{"material": "amorphous SiO₂/largely crystalline HfO₂ with an oxide layer of 50% Ce and 50% Nb", "family": "dipole layers between amorphous silica and largely crystalline hafnia", "design": {"dopant": "Nb", "codopant": "Ce", "share": 50}, "added_cations_1e14_per_cm2": {"Ce": 3.63, "Nb": 3.63}, "method": "Learned potentials made this structure. NEP89 quenched the two films, and PET-MAD relaxed them, and then, with every mass set to 25 u, melted the middle of the stack at 5000 K, held it at 3200 K for 4.5 ps, cooled it to 1400 K in 9 ps and then to 100 K, and relaxed it. r²SCAN at 500 eV (PAW, Γ point, dipole correction) then relaxed it for up to 12 steps, towards 0.12 eV/Å. Atoms tagged 0 stayed where the potentials put them, and those tagged 2 moved as one body. The undoped stacks' and crystalline oxides' values were calculated beforehand in the DFT code, with the same PAW files. A threshold shift is the vacuum step of a blank, which is the same stack with a layer of HfO₂, less this stack's.", "check_against_measurements": "This method missed its check: for six elements, differences between mean shifts were 0.32 V off, where 0.25 was allowed and predicting no change gives 0.44. That supports a large change's direction, and not its size. The other quantities are unchecked. No measured shift was compared for Ce. No measured shift was compared for Nb.", "limits": "There is no silicon channel, gate metal or fixed charge, and the layer was put at the interface by hand. The potentials have no explicit long-range electrostatics. PET-MAD's energies favour large dipoles more than r²SCAN's do, so it probably exaggerates differences between layers. The slab's free faces can set its gap. The melt's height is fixed by an assumed volume for each oxide, which the added thickness mostly repeats.", "note": "This is one small glass. Its step scatters from glass to glass by 0.6 to 1.2 V, depending on the layer, so only the mean of many is a prediction. A state's shares are as the DFT code divides it among the atoms, and another division would give other shares.", "zero_of_the_shifts": "The blank only adds HfO₂ to HfO₂, which should shift nothing, yet its vacuum step lies 0.26 ± 0.05 V from that of the stack with no layer, for an unknown cause. So the zero of these shifts is unsure by about that much, and those from the blank were mostly more negative than the measured ones.", "threshold_shift_of_all_cells_V": {"mean": -0.477, "standard_error": 0.052, "cells": 123, "mean_from_the_stack_with_no_layer": -0.204}, "r2SCAN": {"vacuum_step_hafnia_less_silica_eV": -0.946, "slab_gap_eV": 1.315, "highest_filled_state_shares": {"O": 0.8, "Si": 0.01, "Hf": 0.0, "Nb": 0.01, "Ce": 0.17}, "lowest_empty_state_shares": {"O": 0.03, "Si": 0.0, "Hf": 0.0, "Nb": 0.0, "Ce": 0.96}, "threshold_shift_V": -0.423, "largest_force_left_eV_per_angstrom": 0.12, "dopants": {"Ce": {"effective_coordination_number": 4.6, "oxygen_bond_angstrom": 2.185, "share_of_its_oxygens_on_Si": 0.19, "share_of_its_oxygens_on_Hf": 0.48}, "Nb": {"effective_coordination_number": 4.32, "oxygen_bond_angstrom": 1.893, "share_of_its_oxygens_on_Si": 0.4, "share_of_its_oxygens_on_Hf": 0.25}}, "Si_O_Si_bridges": 41, "oxygens_on_one_Si": 14, "O_O_bonds": 0}, "structure_from_the_learned_potentials": {"cell_angstrom": [10.5, 10.5, 30.0], "elements": "O O Si O O O O Si Si O O Si O O O Si O O Si Si Si O O Si O O O Si O O Si Si O O O O O Si Si O O O Si Si O O Si O O Si O O O O O O O O O Si O Si Si O O O O Si Si O O Si Hf O O O Hf Hf O O O Hf O Hf O Hf Hf O O Hf Hf O O O O Hf O O O O Hf Hf O Hf Hf O O O O O O O O O Hf Hf Hf Hf O O O O O Hf O O Hf O O O O Hf O O O Hf Hf O O O Hf O O O O O O O O O O Nb Nb O O O O O O O O Ce Nb Ce Ce O O Ce O Nb", "tags": "10001011101011000110110111110011001110110101000100010101111001010000100011221212111121222222212221121212211211221112122212211111111212221122122111111111111111111111111111", "positions_angstrom": [[9.824, 3.09, 10.396], [0.514, 7.755, 8.2], [7.578, 5.099, 6.239], [5.448, 2.96, 7.593], [5.823, 0.074, 13.77], [6.96, 9.418, 6.022], [0.552, 3.838, 18.882], [10.301, 4.465, 11.174], [2.655, 0.533, 9.652], [1.35, 4.02, 5.654], [7.971, 9.13, 9.829], [0.034, 3.964, 6.639], [1.313, 1.403, 9.887], [0.774, 1.831, 17.331], [3.249, 5.728, 5.885], [6.077, 6.374, 8.492], [7.47, 6.648, 5.665], [10.096, 5.759, 10.146], [10.192, 1.513, 10.138], [3.808, 7.034, 6.649], [5.206, 4.988, 10.768], [9.54, 4.772, 12.583], [5.039, 7.69, 5.82], [4.135, 9.065, 11.117], [1.739, 6.576, 12.39], [6.768, 0.443, 11.16], [3.197, 10.447, 11.093], [5.96, 3.394, 12.898], [6.71, 7.757, 7.926], [0.316, 5.029, 7.83], [6.631, 10.064, 9.761], [1.523, 7.078, 13.923], [4.504, 6.445, 8.023], [2.979, 3.756, 7.726], [0.509, 9.629, 17.632], [7.706, 7.696, 12.328], [1.368, 4.078, 11.634], [4.164, 3.02, 8.55], [2.945, 5.274, 15.81], [1.927, 5.222, 17.029], [4.05, 3.232, 5.402], [1.983, 6.016, 9.631], [5.555, 2.891, 5.986], [6.937, 0.668, 12.801], [9.461, 0.794, 8.833], [3.743, 1.508, 8.958], [9.966, 0.881, 7.303], [5.242, 9.269, 9.937], [0.534, 10.145, 6.991], [2.902, 4.169, 6.134], [2.411, 9.718, 8.73], [6.008, 6.199, 10.067], [6.595, 4.036, 5.474], [6.354, 4.275, 11.61], [0.008, 2.388, 7.026], [4.709, 8.552, 12.501], [10.09, 3.842, 15.058], [5.851, 3.993, 18.946], [3.129, 7.935, 10.598], [0.559, 6.25, 8.841], [9.084, 4.483, 6.073], [9.56, 5.112, 14.198], [1.488, 8.949, 7.644], [4.558, 3.883, 9.813], [8.576, 0.774, 6.493], [6.12, 1.372, 5.811], [6.996, 5.216, 7.774], [7.029, 0.372, 6.748], [2.638, 6.491, 11.045], [2.605, 8.134, 6.758], [6.599, 0.377, 8.372], [6.583, 7.89, 6.301], [1.849, 2.145, 19.07], [4.45, 5.078, 16.335], [6.505, 5.56, 24.59], [1.586, 0.312, 22.784], [4.437, 3.817, 20.476], [2.697, 9.059, 23.066], [5.879, 4.402, 14.101], [9.363, 3.81, 22.586], [10.422, 8.604, 11.836], [1.79, 5.554, 19.085], [5.723, 0.145, 18.748], [9.646, 3.779, 20.445], [4.063, 2.062, 24.554], [1.766, 8.935, 19.136], [0.111, 0.308, 24.171], [4.116, 0.313, 22.59], [9.312, 2.062, 24.546], [2.7, 2.062, 23.075], [7.947, 5.559, 23.062], [9.31, 5.564, 24.542], [6.506, 9.055, 24.591], [5.467, 2.029, 20.469], [1.254, 2.06, 24.598], [5.362, 0.306, 24.175], [4.114, 3.809, 22.591], [0.244, 9.171, 20.482], [8.371, 7.477, 18.983], [6.832, 3.807, 22.783], [4.357, 7.328, 20.484], [5.36, 7.307, 24.168], [2.798, 0.287, 18.951], [5.361, 3.808, 24.176], [7.949, 2.059, 23.068], [5.472, 9.139, 20.807], [0.285, 5.534, 20.649], [1.583, 3.81, 22.785], [0.282, 1.84, 20.328], [5.832, 7.401, 19.028], [9.361, 7.308, 22.579], [6.833, 0.308, 22.781], [8.273, 5.541, 20.865], [1.506, 8.685, 14.036], [9.995, 3.403, 17.03], [0.108, 3.81, 24.174], [6.905, 9.093, 19.375], [2.697, 5.561, 23.068], [1.253, 5.562, 24.592], [9.365, 0.313, 22.583], [0.536, 7.239, 18.827], [4.111, 7.307, 22.584], [6.506, 2.056, 24.594], [4.319, 0.342, 20.419], [8.282, 2.065, 20.89], [2.971, 2.037, 20.936], [9.47, 0.321, 20.534], [2.94, 9.034, 20.904], [6.676, 3.369, 16.554], [4.42, 2.859, 12.595], [8.422, 0.08, 18.843], [0.108, 7.309, 24.166], [8.191, 9.086, 20.985], [1.58, 7.31, 22.774], [4.063, 9.058, 24.541], [7.947, 9.058, 23.06], [6.955, 5.667, 19.27], [8.201, 5.696, 14.869], [6.831, 7.309, 22.773], [1.255, 9.056, 24.591], [9.728, 7.285, 20.464], [9.312, 9.06, 24.536], [4.061, 5.562, 24.546], [9.824, 0.617, 11.418], [8.717, 1.81, 16.931], [2.725, 6.611, 14.9], [8.487, 3.806, 18.789], [10.407, 0.421, 14.999], [5.806, 7.099, 15.256], [9.826, 5.434, 17.24], [0.094, 6.43, 14.434], [8.687, 9.024, 11.592], [6.315, 4.999, 15.872], [2.636, 4.108, 14.62], [7.212, 5.984, 17.262], [3.042, 7.342, 18.908], [1.911, 1.768, 13.183], [8.55, 9.253, 16.291], [5.499, 5.611, 20.77], [8.227, 10.175, 13.151], [7.08, 2.247, 13.044], [6.934, 2.113, 18.607], [2.617, 3.371, 12.924], [6.29, 8.423, 13.986], [9.196, 7.164, 16.784], [3.09, 3.746, 18.978], [2.972, 5.58, 20.857], [0.722, 10.37, 13.111], [3.884, 5.535, 11.559], [9.762, 0.179, 16.7]]}, "structure_after_r2SCAN": {"cell_angstrom": [10.5, 10.5, 30.0], "elements": "O O Si O O O O Si Si O O Si O O O Si O O Si Si Si O O Si O O O Si O O Si Si O O O O O Si Si O O O Si Si O O Si O O Si O O O O O O O O O Si O Si Si O O O O Si Si O O Si Hf O O O Hf Hf O O O Hf O Hf O Hf Hf O O Hf Hf O O O O Hf O O O O Hf Hf O Hf Hf O O O O O O O O O Hf Hf Hf Hf O O O O O Hf O O Hf O O O O Hf O O O Hf Hf O O O Hf O O O O O O O O O O Nb Nb O O O O O O O O Ce Nb Ce Ce O O Ce O Nb", "tags": "10001011101011000110110111110011001110110101000100010101111001010000100011221212111121222222212221121212211211221112122212211111111212221122122111111111111111111111111111", "positions_angstrom": [[9.838, 3.099, 10.375], [0.514, 7.755, 8.2], [7.578, 5.099, 6.239], [5.448, 2.96, 7.593], [5.768, 0.287, 13.714], [6.96, 9.418, 6.022], [0.579, 3.86, 18.8], [10.331, 4.463, 11.161], [2.644, 0.538, 9.643], [1.35, 4.02, 5.654], [7.973, 9.123, 9.845], [0.034, 3.964, 6.639], [1.31, 1.42, 9.854], [0.651, 1.786, 17.356], [3.249, 5.728, 5.885], [6.077, 6.374, 8.492], [7.47, 6.648, 5.665], [10.116, 5.759, 10.146], [10.199, 1.524, 10.125], [3.808, 7.034, 6.649], [5.204, 5.014, 10.746], [9.554, 4.756, 12.559], [5.039, 7.69, 5.82], [4.118, 9.115, 11.172], [1.735, 6.661, 12.33], [6.92, 0.485, 11.171], [3.14, 10.464, 11.097], [5.989, 3.474, 12.861], [6.71, 7.757, 7.926], [0.316, 5.029, 7.83], [6.668, 10.095, 9.778], [1.536, 7.112, 13.877], [4.504, 6.445, 8.023], [2.979, 3.756, 7.726], [0.456, 9.589, 17.552], [7.522, 7.896, 12.418], [1.399, 4.096, 11.628], [4.164, 3.02, 8.55], [2.995, 5.334, 15.739], [1.982, 5.299, 16.958], [4.05, 3.232, 5.402], [1.998, 6.039, 9.609], [5.555, 2.891, 5.986], [6.975, 0.801, 12.819], [9.461, 0.794, 8.833], [3.743, 1.508, 8.958], [9.966, 0.881, 7.303], [5.268, 9.362, 10.045], [0.534, 10.145, 6.991], [2.902, 4.169, 6.134], [2.411, 9.718, 8.73], [5.997, 6.243, 10.067], [6.595, 4.036, 5.474], [6.379, 4.288, 11.535], [0.008, 2.388, 7.026], [4.574, 8.669, 12.619], [10.125, 3.81, 15.018], [5.874, 4.03, 18.884], [3.222, 7.936, 10.556], [0.559, 6.25, 8.841], [9.084, 4.483, 6.073], [9.61, 5.089, 14.167], [1.488, 8.949, 7.644], [4.549, 3.91, 9.795], [8.576, 0.774, 6.493], [6.12, 1.372, 5.811], [6.996, 5.216, 7.774], [7.029, 0.372, 6.748], [2.664, 6.521, 11.014], [2.605, 8.134, 6.758], [6.599, 0.377, 8.372], [6.583, 7.89, 6.301], [1.857, 2.17, 19.017], [4.494, 5.145, 16.262], [6.52, 5.589, 24.499], [1.601, 0.341, 22.693], [4.447, 3.853, 20.384], [2.712, 9.088, 22.975], [5.856, 4.545, 14.003], [9.378, 3.84, 22.495], [10.287, 8.627, 11.995], [1.802, 5.588, 18.995], [5.754, 0.169, 18.659], [9.676, 3.808, 20.372], [4.078, 2.091, 24.464], [1.786, 8.96, 19.043], [0.126, 0.338, 24.08], [4.131, 0.342, 22.499], [9.327, 2.091, 24.455], [2.715, 2.091, 22.984], [7.962, 5.588, 22.971], [9.325, 5.594, 24.451], [6.522, 9.084, 24.5], [5.471, 2.048, 20.372], [1.269, 2.089, 24.507], [5.377, 0.335, 24.084], [4.129, 3.838, 22.5], [0.27, 9.221, 20.39], [8.399, 7.509, 18.904], [6.848, 3.836, 22.692], [4.373, 7.358, 20.392], [5.375, 7.336, 24.078], [2.797, 0.313, 18.854], [5.376, 3.837, 24.085], [7.964, 2.088, 22.977], [5.499, 9.167, 20.712], [0.301, 5.557, 20.567], [1.598, 3.839, 22.694], [0.302, 1.891, 20.303], [5.854, 7.427, 18.938], [9.376, 7.338, 22.488], [6.848, 0.337, 22.69], [8.295, 5.565, 20.782], [1.467, 8.71, 14.064], [9.946, 3.409, 16.999], [0.123, 3.839, 24.083], [6.928, 9.11, 19.282], [2.712, 5.591, 22.978], [1.268, 5.591, 24.501], [9.38, 0.343, 22.492], [0.564, 7.268, 18.771], [4.126, 7.336, 22.494], [6.521, 2.085, 24.504], [4.333, 0.357, 20.322], [8.279, 2.081, 20.781], [2.984, 2.061, 20.842], [9.497, 0.358, 20.462], [2.962, 9.065, 20.808], [6.666, 3.43, 16.461], [4.469, 2.875, 12.569], [8.49, 0.096, 18.729], [0.123, 7.338, 24.075], [8.21, 9.134, 20.888], [1.595, 7.339, 22.683], [4.078, 9.087, 24.45], [7.962, 9.088, 22.97], [6.971, 5.697, 19.21], [8.25, 5.664, 14.834], [6.846, 7.338, 22.682], [1.27, 9.086, 24.5], [9.755, 7.322, 20.383], [9.327, 9.089, 24.445], [4.077, 5.591, 24.455], [9.844, 0.636, 11.413], [8.634, 1.838, 16.853], [2.781, 6.657, 14.81], [8.519, 3.816, 18.701], [10.347, 0.44, 15.024], [5.951, 7.191, 15.333], [9.9, 5.454, 17.183], [0.145, 6.398, 14.4], [8.589, 9.141, 11.663], [6.361, 5.07, 15.785], [2.673, 4.148, 14.574], [7.296, 5.971, 17.221], [3.068, 7.38, 18.815], [1.938, 1.778, 13.183], [8.457, 9.256, 16.255], [5.515, 5.65, 20.7], [8.232, 10.317, 13.242], [7.161, 2.379, 13.042], [6.937, 2.143, 18.531], [2.663, 3.37, 12.902], [6.168, 8.64, 14.113], [9.198, 7.158, 16.702], [3.109, 3.754, 18.879], [2.99, 5.604, 20.757], [0.656, 10.421, 13.178], [3.885, 5.542, 11.555], [9.668, 0.179, 16.739]]}, "run_times": ["melt and quench of 2 cells with the learned potential PET-MAD, 64 runs (170 atoms): 2,594 to 6,460 s each on 4 vCPUs (AMD EPYC, Intel Xeon).", "r²SCAN relaxation, 128 runs (170 atoms): 470 to 13,228 s each on 16 vCPUs (AMD EPYC, Intel Xeon).", "HSE06 single point, 4 runs (170 atoms): 803 to 1,091 s each on 16 vCPUs (AMD EPYC)."]}